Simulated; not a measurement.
{"property": "capture of carriers at a defect's level", "host": "monoclinic HfO₂", "formula": "HfO2", "space_group": "P2_1/c", "defect": "S on a site of O next to a vacancy of Hf", "symbol": "S_O–v_Hf", "level": "(-2/-3)", "lies_on": "site 2 of O's 2 kinds (3 Hf at a mean 2.08 Å in the crystal)", "method": "Every value is calculated by DFT, and not measured, in our plane-wave PAW DFT code. Each is under its method's name: the screened hybrid HSE06; DD-r²SCAN, which is r²SCAN with a share of 1/ε∞ = 0.22 of unscreened exact exchange; the middle-range hybrid HISS; or plain r²SCAN, whose gap is too narrow. The cell has 144 sites, on r²SCAN's lattice, with one mean-value k-point and smooth cutoffs centred on 510 eV (HSE06 and HISS) and 540 eV (DD-r²SCAN and r²SCAN). Each charge's start came from a search of many sites, shapes and spins in r²SCAN and HSE06, on an earlier build. HSE06 relaxed those starts. To find two states that a downhill path joins, one charge's structure is then given the other charge and relaxed. Each method relaxed both states at those spins, and followed each along the line through the minima, with closed shells kept unpolarised. Lower electronic states were searched for at both minima's structures, and not at the other points. The points take a looser SCF tolerance than the default, which moved a test's energy by under 0.2 meV. Where the carrier leaves its orbital on the defect, the difference of the two curves is extended as a straight line. Levels have Kumagai and Oba's correction (Phys. Rev. B 89, 195205), and count from that method's own band edges. The ions beyond the cell are added, as a second vibration that a point charge displaces, to the relaxation energies, Huang–Rhys factors, light, barriers and cross-sections. Cross-sections follow Alkauskas, Yan and Van de Walle (Phys. Rev. B 90, 075202), on each method's anharmonic curves. All take HSE06's electron–phonon coupling with the bands within 26 meV of the edge, uncorrected for the cell's charge, and a point charge's Sommerfeld factor at HSE06's harmonic mean mass. That analysis is by our own code. There is no spin–orbit coupling, dispersion term, vibrational entropy or narrowing of the gap by vibrations.", "lab_check": {"result": "This kind missed most of the marks that were set before it was compared with measurements. Only its levels passed. The figures are HSE06's, mostly for Si, Ge and GaN, and no gate oxide or silicon nitride was checked.", "levels": "Passed in HSE06 and DD-r²SCAN, and missed in the other two. 55 of 57 were found, and missed by 0.13 eV on average (10% of the gap), and by up to 0.67. DD-r²SCAN's missed by 0.13, HISS's by 0.18 and r²SCAN's by 0.28. Differences within a host missed by 0.14 eV, which is 90% of their mean size, though those over 0.2 eV had the right sign in 93% of pairs. The only three in oxides (Ga₂O₃ and ZnO) were all about 0.4 eV too shallow (34 to 71% of their depth). HSE06's gaps of GaN and AlN are 8% too narrow, and the other hybrids' 5 to 16% too wide. Oxides' gaps may be further off.", "relaxation_energies": "Missed. 20 were too large by 0.17 eV on average (53% of the measured mean), as an offset and not a factor, and the other hybrids' were larger still. In GaN about 0.07 eV of that comes from how the measured ones are defined. Changes within a host were good to 28%, and those over 0.1 eV had the right sign in 96% of pairs. Ten phonon energies were 37% too low, largely as they leave out the ions beyond the cell.", "light": "Missed. All 16 energies were too low, by 0.45 eV on average (17%; DD-r²SCAN's missed by 12% and HISS's by 11%) and by up to 1.3 in ZnO, though changes over 0.2 eV within a host all had the right sign. Ten widths in GaN were within 11% on average, but their order was unreliable.", "cross_sections": "Missed badly. 30 of 44 got a value. The 16 that release under three times their relaxation energy were off by a median factor of 10, and by up to 10⁵. The other 14 were off by a median factor of about 6,000, and by up to 10¹⁰ or more, nearly all too low, as were all 7 at attractive centres.", "barriers": "Missed. The cross-sections' own had a value for only 11, which missed by 0.02 eV on average, or as much as their size. Of the 16 classical barriers on the curves, 8 were under 0.1 eV, and the rest were 0.12 to 2.3 eV. So a high barrier or a small cross-section here doesn't show that the real capture is slow."}, "known_error": "A random sample, of 69 levels of 25 defects, was repeated in HSE06 in a cell about twice as large, at one k-point. In gaps over 2 eV the levels moved by 0.3% of the gap on average, the relaxation energies by 1.5% of their mean and the barriers by 5% of theirs. In narrower gaps those were 1.3%, 7% and 27%, the last mostly in a few cases. Cross-sections typically moved under twofold, but at worst by over 10⁵ (in Ge). By the later, fuller set of those repeats, about one in nine distances between the minima, and one in seven Huang–Rhys factors, moved by 10% or more. Searching 26 crossings in all coordinates changed their barriers by about 20% of their mean, and lowered 5 by over 0.1 eV. In a small cell, VASP's HSE06 repeated 172 sums of the two relaxation energies to 0.3% of their mean in the wider gaps, and to 0.5% in the narrower. In one more it ended in another electronic state, and was 55% higher. A barrier that rests on an extended curve is rough. Searching 61 defects again, with three times the random moves, found a lower state at 7 of their 183 stable charges (4%).", "definitions": "Q is the mass-weighted distance along the straight line from the higher charge's minimum (x = 0) to the lower's (x = 1). A charge's relaxation energy is its energy at the other's structure above its own minimum. Its phonon energy is from the cell's curvature along Q about that minimum, and its Huang–Rhys factor counts the phonons in its relaxation. A barrier on the curves is the least classical energy at which the two states meet, with the carrier at its band's edge. Tunnelling or a crossing off the line can make a real activation energy far lower, and a repulsive centre's field adds to it. Marcus's is (released − λ)²/4λ, for the mean relaxation energy λ, where the two are within twofold. A capture is inverted if it releases more than the final charge's relaxation energy. Light's energies are vertical ones, between the level and that band's edge. They're given where they lie in the gap and both charges keep the carrier on the defect, and don't show that it glows. A width is at half height, for a Gaussian. It takes one vibration along the line for all those in the cell, and so is narrower than they would give wherever soft and stiff ones both take part. A cross-section is for direct capture by many phonons alone, into one final structure, and is the coefficient over √(3kT/m), with the density-of-states mass. It leaves out capture through excited or hydrogen-like states, other vibrations, Auger capture and light, so a real one can be far larger. The carrier is taken to be in its band, though many oxides trap holes by themselves. A host's atom between the sites, with an empty site beside it, has sometimes just swung aside by about 1 Å, with its bonds whole. A small v is a vacancy.", "notes_with_values_in_HSE06_unless_they_name_another_method": ["In this host HSE06 traps a hole with no defect, about 0.11 eV from its band's edge. So a defect binds one only by as much as its level is deeper than that.", "Some of these results are doubtful; see the notes after them."], "band_gap_eV": {"HSE06": 5.72, "DD-r²SCAN": 6.58, "HISS": 6.58, "r²SCAN": 4.59}, "level_above_valence_band_eV": {"HSE06": 3.82, "DD-r²SCAN": 4.13, "HISS": 4.43, "r²SCAN": 2.85}, "distance_between_the_minima_u½Å": {"HSE06": 4.09, "DD-r²SCAN": 4.44, "HISS": 4.6, "r²SCAN": 4.11}, "longest_move_of_an_atom_Å": {"HSE06": 0.49, "DD-r²SCAN": 0.55, "HISS": 0.57, "r²SCAN": 0.5}, "part_of_each_relaxation_energy_from_ions_beyond_the_cell_eV": 0.28, "states": [{"charge": -2, "net_spin_μB": 0, "structure_in_HSE06": "One S lies 0.80 Å from a 3-fold site of O, with 1 O at 1.68 Å and 3 Hf at 2.60 to 3.07 Å. A 7-fold site of Hf is empty, 1.42 Å from the S.", "relaxation_energy_eV": {"HSE06": 2.75, "DD-r²SCAN": 2.96, "HISS": 3.29, "r²SCAN": 2.32}, "phonon_energy_meV": {"HSE06": 61, "DD-r²SCAN": 62, "HISS": 65, "r²SCAN": 58}, "Huang_Rhys_factor": {"HSE06": 44.0, "DD-r²SCAN": 47.0, "HISS": 50.0, "r²SCAN": 38.0}}, {"charge": -3, "net_spin_μB": 1, "structure_in_HSE06": "One S lies 0.59 Å from a 3-fold site of O, with 8 O at 2.48 to 3.10 Å and 3 Hf at 2.49 to 3.24 Å. A 7-fold site of Hf is empty, 1.60 Å from the S.", "relaxation_energy_eV": {"HSE06": 2.04, "DD-r²SCAN": 2.21, "HISS": 2.25, "r²SCAN": 2.01}, "phonon_energy_meV": {"HSE06": 27, "DD-r²SCAN": 25, "HISS": 25, "r²SCAN": 27}, "Huang_Rhys_factor": {"HSE06": 69.0, "DD-r²SCAN": 80.0, "HISS": 82.0, "r²SCAN": 68.0}}], "electron_capture": {"reaction": "S_O–v_Hf(-2) + e⁻ → S_O–v_Hf(-3)", "centre": "repulsive", "energy_released_eV": {"HSE06": 1.9, "DD-r²SCAN": 2.45, "HISS": 2.15, "r²SCAN": 1.73}, "barrier_rests_on_an_extended_curve_in": "r²SCAN", "barrier_on_the_curves_eV": {"HSE06": 0.01, "DD-r²SCAN": 0.02, "HISS": 0.0, "r²SCAN": 0.03}, "Marcus's_barrier_eV": {"HSE06": 0.03, "DD-r²SCAN": 0.0, "HISS": 0.03, "r²SCAN": 0.02}, "emitted_light_eV": {"DD-r²SCAN": 0.24}, "absorbed_light_that_frees_the_carrier_eV": {"HSE06": 4.65, "DD-r²SCAN": 5.41, "HISS": 5.43, "r²SCAN": 4.05}, "direct_multiphonon_cross_section_at_300_K_cm²": {"HSE06": 5.6e-18, "DD-r²SCAN": 4.7e-18, "HISS": 7.8e-18, "r²SCAN": 2.1e-18}, "its_range_among_the_hybrids_in_decades": 0.2, "in_HSE06": {"coupling_eV_per_u½Å": 0.029, "coupling_taken_at": "S_O–v_Hf(-3)", "Sommerfeld_factor_at_300_K": 0.00016, "coefficient_at_300_K_cm³_per_s": 5.3e-11, "cross_section_cm²": {"150 K": 4.3e-19, "450 K": 1.7e-17}, "its_activation_energy_near_300_K_eV": 0.08}}, "hole_capture": {"reaction": "S_O–v_Hf(-3) + h⁺ → S_O–v_Hf(-2)", "centre": "attractive", "energy_released_eV": {"HSE06": 3.82, "DD-r²SCAN": 4.13, "HISS": 4.43, "r²SCAN": 2.85}, "barrier_rests_on_an_extended_curve_in": "HSE06", "barrier_on_the_curves_eV": {"DD-r²SCAN": "not found, as the level stops moving", "HISS": "not found, as the level stops moving", "r²SCAN": 0.09}, "Marcus's_barrier_eV": {"HSE06": 0.21, "DD-r²SCAN": 0.23, "HISS": 0.25, "r²SCAN": 0.05}, "emitted_light_eV": {"HSE06": 1.07, "DD-r²SCAN": 1.17, "HISS": 1.14, "r²SCAN": 0.53}, "its_width_at_0_K_eV": {"HSE06": 0.57, "DD-r²SCAN": 0.56, "HISS": 0.58}, "absorbed_light_that_frees_the_carrier_eV": {"DD-r²SCAN": 6.34}, "doubts_on_the_cross_section": "An attractive centre often captures much faster through its hydrogen-like states. A value over 1.4e-14 cm² passes what s-wave scattering allows at 300 K, so it only shows that the capture is very fast.", "direct_multiphonon_cross_section_at_300_K_cm²": {"HSE06": 2.1e-16, "r²SCAN": 1.4e-14}, "in_HSE06": {"coupling_eV_per_u½Å": 0.0067, "coupling_taken_at": "S_O–v_Hf(-2)", "Sommerfeld_factor_at_300_K": 45.0, "coefficient_at_300_K_cm³_per_s": 1.4e-09, "cross_section_cm²": {"150 K": 9.8e-17, "450 K": 4.7e-16}, "its_activation_energy_near_300_K_eV": 0.05}}, "agreement_between_methods": {"the_level_lies": {"in the gap's upper half": "HSE06, DD-r²SCAN, HISS and r²SCAN"}, "the_lower_barrier_on_the_curves_is": {"the electron's": "HSE06 and r²SCAN"}, "the_electron's_capture_is": {"not inverted": "HSE06, HISS and r²SCAN", "inverted": "DD-r²SCAN"}, "the_hole's_capture_is": {"inverted": "HSE06, DD-r²SCAN, HISS and r²SCAN"}, "range_of_λ_among_the_hybrids_as_percent_of_its_mean": 14}, "atoms_in_HSE06": {"orbital_that_takes_the_carrier": "By Löwdin's projections at x = 0.4 and one k-point, which can make like atoms differ, it has 46% on S1 (mostly p), 24% on O1 (mostly p) and 7% on Hf2 (mostly d), and 3% on the half of the atoms that is furthest from the defect.", "bonds_and_near_distances_that_change_most_Å_from_-2_to_-3": ["O1–S1 1.683 → 2.481", "Hf4–S1 3.659 → 3.302", "Hf6–O1 2.298 → 1.980", "Hf5–S1 3.545 → 3.242", "O2–S1 3.286 → 3.576", "O5–O1 4.125 → 4.406", "O3–S1 3.757 → 3.962", "Hf2–S1 2.810 → 2.632", "Hf3–S1 3.066 → 3.242"], "shortest_distances_between_a_vacancy's_neighbours_Å": ["O–S 1.68 → 2.48 (2.83 in the perfect crystal)", "O–S 2.85 → 2.79 (2.53 in the perfect crystal)", "O–O 2.82 → 2.84 (2.57 in the perfect crystal)", "O–O 2.84 → 2.87 (2.53 in the perfect crystal)", "O–O 2.86 → 2.87 (2.65 in the perfect crystal)", "O–S 2.86 → 2.90 (2.79 in the perfect crystal)"], "columns": "atom | place at x = 0, in Å from the defect's middle | move to x = 1, in Å | moments at x = 0 and 1, in μB | Bader charges likewise", "nearest_atoms": ["S1 | 0.55 0.42 -0.14 | -0.18 0.45 0.07 | 0.00 0.62 | -0.08 -0.69", "O1 | 1.35 -1.00 0.27 | -0.01 -0.36 0.14 | 0.00 0.17 | -1.27 -1.23", "O2 | -1.30 -1.98 -1.42 | 0.00 -0.01 -0.01 | 0.00 0.00 | -1.34 -1.34", "O3 | -1.76 -2.10 1.40 | -0.01 -0.01 0.01 | 0.00 0.00 | -1.34 -1.34", "O4 | -2.31 0.82 1.29 | -0.04 0.00 0.01 | 0.00 0.00 | -1.37 -1.37", "O5 | -1.82 0.78 -1.69 | -0.06 0.00 -0.04 | 0.00 0.00 | -1.36 -1.36", "Hf1 | 2.44 2.20 -0.24 | 0.02 0.02 -0.01 | 0.00 0.02 | 2.67 2.67", "O6 | 0.06 0.03 2.65 | -0.03 -0.03 0.02 | 0.00 0.00 | -1.31 -1.32", "Hf2 | -0.18 1.69 -2.54 | 0.00 0.02 0.04 | 0.00 0.03 | 2.71 2.70", "Hf3 | 1.80 -0.78 2.39 | -0.06 -0.06 -0.07 | 0.00 0.01 | 2.74 2.73", "Hf4 | -2.71 2.08 -0.27 | 0.01 0.00 -0.01 | 0.00 0.01 | 2.77 2.77", "Hf5 | -1.01 1.69 2.77 | 0.01 -0.01 -0.02 | 0.00 0.01 | 2.75 2.74", "Hf6 | 2.35 -2.98 -0.32 | -0.04 0.04 0.06 | 0.00 0.02 | 2.77 2.73", "O7 | 3.40 -1.99 1.31 | 0.17 -0.01 0.03 | 0.00 0.01 | -1.42 -1.42"]}, "curves_in_HSE06": {"columns": "x | Q in u½Å | the cell's energy in eV above its own minimum, of S_O–v_Hf(-2) | of S_O–v_Hf(-3). Brackets mark a point that the curve leaves out, as one charge's electrons are changing their state there or before it, and a dash one that wasn't obtained.", "points": ["-0.45 | -1.83 | 2.664 | –", "-0.35 | -1.45 | 1.451 | –", "-0.25 | -1.03 | 0.634 | (2.949)", "-0.17 | -0.69 | 0.252 | 2.445", "0.00 | 0.00 | 0.000 | 1.755", "0.20 | 0.82 | 0.222 | 1.132", "0.40 | 1.64 | 0.710 | 0.617", "0.60 | 2.45 | 1.298 | 0.257", "0.80 | 3.27 | 1.898 | 0.060", "1.00 | 4.09 | 2.469 | 0.000", "1.30 | 5.32 | 3.240 | 0.124", "1.66 | 6.80 | (4.100) | 0.638", "1.95 | 7.97 | – | 1.452", "2.22 | 9.08 | – | 2.629"]}, "host_crystal": {"primitive_cell_Å": ["5.1136 0.0000 -0.0068", "0.0000 5.1816 0.0000", "-0.8647 0.0000 5.2237"], "supercell_matrix": [[-1, 2, -1], [1, 2, 1], [2, -1, -1]], "nearest_image_Å": 12.4, "means_over_directions_in_r²SCAN": {"optical_permittivity": 4.55, "static_permittivity": 17.6, "mean_longitudinal_optical_phonon_meV": 83}, "masses_of_one_band_and_valley_in_HSE06": {"electron": {"density_of_states": 1.6, "harmonic_mean": 1.3}, "hole": {"density_of_states": 3.1, "harmonic_mean": 2.7}}}, "notes_on_the_results": {"notes_with_values_in_HSE06_unless_they_name_another_method": ["This S_O–v_Hf(-2) lies 0.09 eV above the lowest that was found at that charge, and so is metastable. The level between the two charges' lowest states is at 3.91 eV from the valence band's edge.", "The search for starts, in HSE06 or r²SCAN, met a state well under its own lowest S_O–v_Hf(-2), at this charge or another, in which the host had rearranged further or another defect had formed. That state wasn't taken as a start.", "At the other charge's structure S_O–v_Hf(-2) has a lower electronic state than the one whose values are given: by 0.08 eV in HSE06 (net spin 0 μB), 0.26 eV in DD-r²SCAN (net spin 2 μB), 0.24 eV in HISS (net spin 2 μB) and 0.10 eV in r²SCAN (net spin 0 μB).", "S_O–v_Hf(-3) is never the lowest charge (a negative U), by at least 0.45 eV: -2 and -4 are equal at 3.46 eV from the valence band's edge.", "In DD-r²SCAN and HISS the level stops moving along the line before it reaches the valence band. An excited state, which an extended curve may follow, or other motions could still take it there, so this doesn't show that holes are captured slowly.", "In r²SCAN the curves leave out one or more points at or between the minima, from where the energy or slope breaks from their trend, so barriers beyond that are less sure."]}, "run_times": ["HSE06 relaxation and search for lower electronic states in our DFT code, 4 runs (143 atoms): 32 to 42 s each on one H100.", "HSE06 in our DFT code: both charges' relaxations, the points of both curves, and the searches for lower electronic states (143 atoms): 307 s on one H100.", "HSE06 relaxation of the perfect supercell, and band edges in the primitive cell, in our DFT code (144 atoms): 19 s on one H200.", "HSE06 electron–phonon couplings with the band edges in our DFT code (143 atoms): 157 s on one H100.", "DD-r²SCAN in our DFT code: both charges' relaxations, the points of both curves, and the searches for lower electronic states (143 atoms): 498 s on one H100.", "DD-r²SCAN relaxation of the perfect supercell, and band edges in the primitive cell, in our DFT code (144 atoms): 17 s on one H200.", "HISS in our DFT code: both charges' relaxations, the points of both curves, and the searches for lower electronic states (143 atoms): 588 s on one H100.", "HISS relaxation of the perfect supercell, and band edges in the primitive cell, in our DFT code (144 atoms): 49 s on one H200.", "r²SCAN in our DFT code: both charges' relaxations, the points of both curves, and the searches for lower electronic states (143 atoms): 3,183 s on 32 vCPUs (Intel Xeon Platinum 8259CL).", "r²SCAN relaxation of the perfect supercell, and band edges in the primitive cell, in our DFT code (144 atoms): 20 s on 32 vCPUs (AMD EPYC)."]}